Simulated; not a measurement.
{"formula": "BaZnMnSe3", "space_group": "Cmcm", "property": "magnetic ordering temperature, exchange couplings and magnons", "method": {"name": "r²SCAN+rVV10 fit to collinear orders' energies, with a classical Monte Carlo", "program": "The DFT code and UppASD 6.0.2", "known_error": "On insulators in our tests, it came within a quarter of the measured ordering temperature for 8 of 17, and was mostly too high."}, "notes": ["These values belong to the calculated collinear order, which may well not be the real one, and another order would have others.", "The couplings are from the energies of collinear orders, with the relaxed crystal held. 17 runs were made, in cells of up to 36 atoms. The k-meshes have 45 to 120 points.", "The Curie–Weiss temperature is much rougher than an ordering temperature, and can have the wrong sign where couplings compete.", "A coupling's neighbours are the number of such pairs that an atom of its first site has, on average.", "With the same couplings, quantum spins S would have mean-field and Curie–Weiss temperatures (S + 1)/S times as large as these classical ones.", "For Cr, Mn, Fe and Ni, r²SCAN's couplings are about 1.2 to 2.2 times too strong (judging by Alaei et al., arXiv:2504.15764). Classical spins order too low, which partly hides that in the temperature.", "The remaining notes are on the crystal's structure and ground state.", "Without a U, the gap in r²SCAN+rVV10 of a compound with moments on an open d shell can be several times too narrow.", "r²SCAN+rVV10 can choose the wrong magnetic order, or give one to a crystal that really has none."], "caution": "Some of these results are doubtful; see the notes after them.", "structure": {"cell": {"a": 4.112, "b": 13.949, "c": 10.289}, "sites": [["Ba", "4c", 0, 0.2488, 0.25], ["Zn", "4c", 0, 0.5322, 0.25], ["Mn", "4a", 0, 0, 0], ["Se", "4c", 0, 0.9322, 0.25], ["Se", "8f", 0, 0.371, 0.5547]], "relaxed_in": "r²SCAN+rVV10", "starting_structure": "a calculated one from the Open Quantum Materials Database"}, "values": {"neel_temperature_K": 34, "mean_field_temperature_K": 77, "curie_weiss_temperature_K": -81, "model_keeps_the_order": null, "magnon_bandwidth_meV": null, "mean_spins_with_what_they_induce_μB": {"Mn": 5.0}, "chief_couplings": [{"pair": "Mn–Mn", "distance_Å": 4.11, "neighbours": 2, "spins": "parallel", "J_meV": 0.4}, {"pair": "Mn–Mn", "distance_Å": 5.14, "neighbours": 2, "spins": "opposed", "J_meV": -7.97}, {"pair": "Mn–Mn", "distance_Å": 6.59, "neighbours": 4, "spins": "opposed", "J_meV": -0.75}, {"pair": "Mn–Mn", "distance_Å": 7.27, "neighbours": 4, "spins": "opposed", "J_meV": -0.31}, {"pair": "Mn–Mn", "distance_Å": 8.22, "neighbours": 2, "spins": "parallel", "J_meV": -0.7}]}, "ground_state": {"method": "r²SCAN+rVV10", "program": "dft", "energy_above_hull_meV_per_atom": 48, "magnetic_order": "antiferromagnetic"}, "notes_on_the_results": {"notes": ["They are fitted to E = −Σ J e·e over pairs of unit vectors, so a positive J favours parallel spins. There are 5 couplings, out to 8.2 Å, which take in those of longer bonds. The fit misses the energies by 0.20 meV per spin, where those energies span 20 meV per spin.", "All of one atom's couplings add up to: Mn +19.6 meV. In such a sum each counts as positive where it favours this order. In the model, parallel spins lie 20 meV per spin above this order, with the structure held.", "Cooled in UppASD, the model ends in a spiral or canted state, 0.10 meV per spin below this order. That gain is 1.0% of the cooled state's energy. In that state the Mn–Mn pairs at 6.59 Å that are opposed in this order have a mean cosine of −0.74, and the Mn–Mn pairs at 8.22 Å that are parallel in this order have a mean cosine of +0.09. The gain is under twice what the fit misses its own energies by, so it doesn't show which state is really lower.", "In a classical Monte Carlo (UppASD) the cooled state orders at 34 K, against 77 K in mean field. That state isn't the collinear order that was calculated, but is nearly level with it and has no net moment either, so its temperatures are taken for the crystal's."]}, "run_times": {"this_property": ["r²SCAN+rVV10 single point, 12 runs (spin-polarised): from 99 s (24 atoms, 60 k-points) to 4.7 min (24 atoms, 81 k-points) on 4 vCPUs (Intel Xeon), summing to 33 min.", "r²SCAN+rVV10 single point, 5 runs (36 atoms, 45 k-points, spin-polarised): 71 s to 3.2 min each on 16 vCPUs (Intel Xeon), summing to 9.7 min.", "UppASD, classical Heisenberg Monte Carlo temperature scan with the model's ground state (4 spins and 28 couplings per cell, supercells of some thousands of spins): 54 s on 16 vCPUs (AMD EPYC).", "Together these used 5.0 vCPU-hours."]}}